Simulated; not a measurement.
{"formula": "AsN4S4F5", "space_group": "P2_1/m", "property": "effective masses", "method": {"name": "r²SCAN+rVV10 without spin–orbit coupling or phonons, as the bare bands' conductivity masses, averaged over each edge's carriers at 300 K", "program": "The DFT code and BoltzTraP2 26.3.1"}, "notes": ["A carrier's mass is the harmonic mean over directions.", "The distance to the next band is the least at one k-point, among the states within 0.1 eV of the edge.", "Coordinates of k are in the reciprocal axes of the conventional cell."], "caution": "Some of these results are doubtful; see the notes after them.", "values": {"electron_mass_mₑ": 2.2, "electron_masses_by_direction_mₑ": {"at 8° from a": 1.1, "along b": 2.7, "at 8° from the normal to the ab plane": 6.8}, "electron_density_of_states_mass_mₑ": 2.5, "effective_density_of_conduction_states_at_300_K_per_cm3": 9.7e+19, "conduction_bottom_at": "zone-boundary point k = (0.5, 0, 0)", "distance_to_the_next_conduction_band_eV": 0.07, "hole_mass_mₑ": 3.1, "hole_masses_by_direction_mₑ": {"at 7° from a": 1.3, "along b": 9.0, "at 7° from the normal to the ab plane": 10}, "hole_density_of_states_mass_mₑ": 3.9, "effective_density_of_valence_states_at_300_K_per_cm3": 1.9e+20, "valence_top_at": "Γ", "distance_to_the_next_valence_band_eV": 0.0}, "structure": {"cell": {"a": 5.467, "b": 10.859, "c": 7.643, "beta": 108.75}, "sites": [["As", "2e", 0.139, 0.25, 0.1449], ["N", "2e", 0.284, 0.25, 0.945], ["N", "2e", 0.7216, 0.25, 0.622], ["N", "4f", 0.087, 0.0733, 0.6967], ["S", "4f", 0.1954, 0.6138, 0.4037], ["S", "4f", 0.3421, 0.1205, 0.8487], ["F", "2e", 0.0182, 0.25, 0.3283], ["F", "4f", 0.0819, 0.6365, 0.9684], ["F", "4f", 0.3601, 0.1351, 0.2519]], "relaxed_in": "r²SCAN+rVV10", "starting_structure": "a measured one from the Crystallography Open Database"}, "ground_state": {"method": "r²SCAN+rVV10", "program": "dft", "energy_above_hull_meV_per_atom": 271, "magnetic_order": "none"}, "notes_on_the_results": {"notes": ["The remaining notes are on the crystal's structure and ground state.", "In our tests on crystals of molecules, so narrow a gap in r²SCAN+rVV10 was typically 25 to 40% narrower than HSE06's, which may itself be too narrow."], "on_the_method": {"known_error": "We have no test on crystals of molecules or on bands as narrow as its holes', whose masses depend strongly on the functional, and whose real carriers often hop as small polarons."}}, "run_times": {"this_property": ["r²SCAN+rVV10 single point with band energies, 5 runs (28 atoms, 24 k-points): from 17 s (bands at 50 k-points) to 46 s (bands at 320 k-points) on 16 vCPUs (Intel Xeon), summing to 2.9 min.", "BoltzTraP2, band interpolation and Boltzmann transport (28 atoms, 4 bands, 439 irreducible k-points): 5 s on 4 vCPUs (AMD EPYC).", "Together these used 47 vCPU-minutes."]}}